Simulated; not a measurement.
{"formula": "BaLa2FeN4", "space_group": "Cmcm", "property": "lattice thermal conductivity", "of": {"temperature_K": 300}, "method": {"name": "harmonic phonons by finite displacements in r²SCAN", "program": "Our DFT code for the forces and phonopy 4.13 for the interpolation, with our own scripts for the force constants and sums", "known_error": "In our tests of r²SCAN, 11 of 136 crystals with a measured structure had an imaginary mode, and in 7 crystals whose lowest mode was at 20i to 73i cm⁻¹, VASP's lay within 9 cm⁻¹ of it."}, "notes": ["Its magnetic state has less symmetry than its space group, as has any distortion that comes with it, which can split modes, and where it makes two kinds of one named point, the softer is listed.", "The electrons are smeared by 0.15 eV, which weakens any anomaly that comes from the Fermi surface.", "The k-points can move a metal's low modes far: in our tests a denser mesh raised one by half in one metal, and made a large imaginary one real in another.", "The remaining notes are on the crystal's structure and ground state.", "r²SCAN can give a metal moments that are too large, or that the real one lacks, and can choose the wrong order."], "caution": "Some of these results are doubtful; see the notes after them.", "values": {"conductivity_W_per_m_K": null}, "structure": {"cell": {"a": 3.634, "b": 12.585, "c": 12.406}, "sites": [["Ba", "4c", 0, 0.102, 0.25], ["La", "8f", 0, 0.369, 0.045], ["Fe", "4c", 0, 0.8168, 0.25], ["N", "4a", 0, 0, 0], ["N", "4c", 0, 0.3781, 0.25], ["N", "8f", 0, 0.2594, 0.6258]], "relaxed_in": "r²SCAN", "starting_structure": "a calculated one from the Alexandria database"}, "ground_state": {"method": "r²SCAN", "program": "our DFT code", "energy_above_hull_meV_per_atom": 86, "magnetic_order": "antiferromagnetic"}, "notes_on_the_results": {"notes": ["No conductivity was calculated, since the Boltzmann equation needs every phonon to be real.", "The imaginary modes weren't calculated again with more k-points, although too few can make one where the bands are steep.", "There are imaginary modes at 8 of the 8 wavevectors that were calculated. The lowest calculated mode is 58i cm⁻¹ at Γ. It has 44% of its kinetic energy on Ba, 43% on N and 12% on La, and moves the atoms mostly along c. N moves furthest. So in r²SCAN the crystal would distort at 0 K, but that functional can invent such a mode in a magnetic metal. In our test it gave a stable ferromagnet (hcp Co) a mode of about 250i cm⁻¹ in two codes, where PBEsol has a real one at 266 cm⁻¹.", "The remaining notes are on the crystal's structure and ground state.", "The ground state's bands, in r²SCAN, touch or overlap only slightly, and that functional can close a real gap."]}, "run_times": {"this_property": ["Our DFT code, r²SCAN single point, 124 runs (spin-polarised): from 37 s (32 atoms, 80 k-points) to 2.4 min (64 atoms, 40 k-points) on 16 vCPUs, summing to 2.8 h.", "phonopy, phonon spectrum and thermal properties from given force constants (16 atoms): 2 s on 4 vCPUs (Intel Xeon).", "phonopy, phonon density of states from given force constants (16 atoms): 2 s on 4 vCPUs (AMD EPYC).", "Together these used 46 vCPU-hours."]}}